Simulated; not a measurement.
{"formula": "Sr2Rh2Cu3", "space_group": "C2/m", "property": "Bader charges", "method": {"name": "r²SCAN, with Bader's analysis of the density", "program": "our DFT code", "known_error": "In our tests on over 100 crystals, our DFT code's and VASP's mean charges of an element differed by 0.01 e in the median, and by about 0.3 e at most, in perchlorates, where our DFT code's match a calculation with all the electrons."}, "notes": ["A Bader charge is not an oxidation state: in a salt it's usually smaller, and in an alloy it also counts how the atoms share the space.", "Our own script averages the atoms' charges, and gives any maximum of the density on a bond between two like atoms of a non-metal or metalloid to those atoms.", "Electrons between the atoms, as in an electride, count as an atom's unless the density has a maximum there."], "structure": {"cell": {"a": 10.619, "b": 4.2, "c": 7.1, "beta": 118.68}, "sites": [["Sr", "4i", 0.3606, 0, 0.2347], ["Rh", "4i", 0.3788, 0, 0.7974], ["Cu", "2a", 0, 0, 0], ["Cu", "4i", 0.1673, 0, 0.4222]], "relaxed_in": "r²SCAN", "starting_structure": "a calculated one from the Alexandria database"}, "values": {"mean_charges_e": {"Sr": 1.31, "Rh": -0.91, "Cu": -0.26}, "mean_basin_volumes_Å3": {"Sr": 19.6, "Rh": 22.9, "Cu": 17.9}}, "ground_state": {"method": "r²SCAN", "program": "our DFT code", "energy_above_hull_meV_per_atom": 32, "magnetic_order": "none"}, "run_times": {"this_property": ["Our DFT code, r²SCAN single point with Bader charges (7 atoms, 672 k-points): 15 s on 16 vCPUs (AMD EPYC)."]}}